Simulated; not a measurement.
{"material": "amorphous SiO₂/largely crystalline HfO₂ with an oxide layer of 50% Ba and 50% Yb", "family": "dipole layers between amorphous silica and largely crystalline hafnia", "design": {"dopant": "Ba", "codopant": "Yb", "share": 50}, "added_cations_1e14_per_cm2": {"Ba": 3.63, "Yb": 3.63}, "method": "Learned potentials made this structure. NEP89 quenched the two films, and PET-MAD relaxed them, and then, with every mass set to 25 u, melted the middle of the stack at 5000 K, held it at 3200 K for 4.5 ps, cooled it to 1400 K in 9 ps and then to 100 K, and relaxed it. r²SCAN in VASP at 420 eV (PAW, Γ point, dipole correction) then relaxed it for up to 12 steps, towards 0.12 eV/Å. Atoms tagged 0 stayed where the potentials put them, and those tagged 2 moved as one body. A threshold shift is the vacuum step of a blank, which is the same stack with a layer of HfO₂, less this stack's. The learned potential is poor for open 4f shells, so it melted Lu in place of Yb, and only the DFT relaxation tells the two apart. There Yb is trivalent, with its 4f electrons held in the core, so their levels are left out of the gap. Our DFT code has no PAW file of Eu, Gd or Yb with 4f in the core, so VASP calculated these cells. The undoped ones are our DFT code's.", "check_against_measurements": "This method missed its check: for six elements, differences between mean shifts were 0.32 V off, where 0.25 was allowed and predicting no change gives 0.44. That supports a large change's direction, and not its size. The other quantities are unchecked. No measured shift was compared for Ba. No measured shift was compared for Yb.", "limits": "There is no silicon channel, gate metal or fixed charge, and the layer was put at the interface by hand. The potentials have no explicit long-range electrostatics. PET-MAD's energies favour large dipoles more than r²SCAN's do, so it probably exaggerates differences between layers. The slab's free faces can set its gap. The melt's height is fixed by an assumed volume for each oxide, which the added thickness mostly repeats.", "note": "This is one small glass. Its step scatters from glass to glass by 0.6 to 1.2 V, depending on the layer, so only the mean of many is a prediction. A state's shares are of its weight inside VASP's PAW spheres, and another division would give other shares.", "zero_of_the_shifts": "The blank only adds HfO₂ to HfO₂, which should shift nothing, yet its vacuum step lies 0.26 ± 0.05 V from that of the stack with no layer, for an unknown cause. So the zero of these shifts is unsure by about that much, and those from the blank were mostly more negative than the measured ones.", "threshold_shift_of_all_cells_V": {"mean": -0.922, "standard_error": 0.08, "cells": 127, "mean_from_the_stack_with_no_layer": -0.654}, "r2SCAN": {"vacuum_step_hafnia_less_silica_eV": -1.04, "slab_gap_eV": 4.195, "highest_filled_state_shares": {"Si": 0.01, "O": 0.98, "Hf": 0.0, "Ba": 0.01, "Yb": 0.0}, "lowest_empty_state_shares": {"Si": 0.02, "O": 0.22, "Hf": 0.5, "Ba": 0.05, "Yb": 0.21}, "threshold_shift_V": 0.078, "largest_force_left_eV_per_angstrom": 0.251, "dopants": {"Ba": {"effective_coordination_number": 5.48, "oxygen_bond_angstrom": 2.665, "share_of_its_oxygens_on_Si": 0.44, "share_of_its_oxygens_on_Hf": 0.64}, "Yb": {"effective_coordination_number": 5.64, "oxygen_bond_angstrom": 2.231, "share_of_its_oxygens_on_Si": 0.29, "share_of_its_oxygens_on_Hf": 0.81}}, "Si_O_Si_bridges": 43, "oxygens_on_one_Si": 10, "O_O_bonds": 0}, "structure_from_the_learned_potentials": {"cell_angstrom": [10.5, 10.5, 29.0], "elements": "Si O Si O O Si Si O Si O O O O Si O Si O O O O Si O Si O O Si Si Si O O O O Si O O Si O O O Si O O O Si O Si O O O O O O O Si Si O O O O O O O Si Si Si O Si O O Si O O Hf Hf Hf Hf Hf O O O Hf Hf O Hf Hf O O O O O O Hf O O O O O O Hf Hf O Hf O O O O O O Hf O O O Hf O Hf O Hf Hf O O O O O Hf O Hf O O O O O Hf Hf O Hf Hf O O O O O O O O O O O O O O Ba O Yb Ba Yb Yb O Ba Ba O O Yb", "tags": "111100101001000000000101111000010101001010100010101100110001111111110011222122222111221121121212111112121112121222121121221212121221122121112122111111111111111111", "positions_angstrom": [[7.395, 4.846, 8.851], [2.048, 2.329, 11.39], [1.239, 1.631, 12.601], [0.842, 0.07, 12.374], [0.617, 8.298, 5.536], [5.634, 7.336, 8.216], [9.685, 5.163, 15.209], [6.863, 6.361, 8.666], [0.951, 9.887, 9.226], [8.092, 10.269, 7.612], [0.619, 5.64, 5.672], [5.096, 7.967, 9.59], [3.835, 1.949, 5.046], [0.667, 4.243, 6.502], [4.625, 6.351, 7.39], [8.202, 0.136, 6.018], [4.425, 3.103, 7.287], [7.179, 9.641, 5.206], [0.771, 4.534, 8.1], [8.822, 2.155, 8.246], [4.677, 1.736, 8.125], [6.734, 4.005, 9.986], [8.435, 2.931, 6.879], [3.09, 6.475, 10.038], [3.67, 6.466, 19.438], [4.429, 7.12, 10.813], [2.915, 1.333, 10.455], [1.352, 7.004, 6.132], [7.817, 1.752, 5.895], [5.42, 7.312, 5.044], [9.778, 3.491, 6.18], [1.907, 8.667, 9.686], [3.579, 0.453, 5.688], [6.81, 1.763, 12.613], [2.006, 3.444, 6.069], [4.556, 9.759, 12.273], [9.753, 10.49, 5.537], [1.272, 7.04, 7.765], [10.056, 8.321, 12.681], [5.799, 8.831, 5.61], [3.666, 0.319, 11.439], [2.869, 7.014, 5.583], [1.781, 0.715, 9.498], [7.788, 0.97, 8.661], [6.238, 1.427, 8.449], [0.658, 9.84, 6.034], [9.33, 4.797, 13.572], [2.009, 0.063, 5.479], [10.445, 4.238, 11.05], [0.725, 9.852, 7.643], [7.821, 0.645, 10.24], [8.634, 10.311, 12.479], [3.978, 0.544, 7.267], [3.627, 3.347, 5.891], [10.029, 9.688, 11.856], [10.156, 9.738, 10.223], [5.976, 8.555, 7.203], [4.214, 4.76, 5.292], [7.401, 4.099, 7.402], [3.916, 8.307, 11.86], [8.971, 5.143, 9.137], [3.988, 2.054, 9.546], [0.021, 4.035, 12.674], [10.47, 4.958, 9.541], [7.271, 0.518, 11.779], [5.098, 6.04, 11.71], [1.806, 7.116, 9.281], [1.405, 4.436, 13.404], [4.566, 9.791, 5.128], [4.319, 6.324, 5.788], [10.359, 2.422, 12.892], [0.597, 6.378, 10.061], [6.881, 4.421, 22.424], [9.469, 2.668, 23.523], [4.218, 9.67, 23.515], [0.49, 2.639, 19.691], [9.471, 9.668, 23.52], [8.322, 0.922, 23.948], [5.472, 6.169, 21.939], [2.751, 6.17, 22.135], [1.635, 4.421, 22.426], [0.046, 6.044, 19.77], [3.684, 9.609, 19.489], [2.458, 10.382, 14.88], [9.468, 6.167, 23.522], [5.512, 4.424, 23.899], [8.903, 6.783, 18.839], [0.543, 9.584, 15.152], [0.262, 7.923, 23.889], [1.464, 4.519, 20.252], [4.509, 4.129, 19.302], [1.635, 7.921, 22.419], [5.473, 8.571, 17.802], [8.321, 4.421, 23.95], [8.376, 5.407, 16.154], [0.262, 4.416, 23.896], [6.889, 4.52, 20.24], [4.89, 1.247, 18.602], [5.741, 9.767, 19.55], [7.5, 8.003, 17.477], [9.991, 1.377, 18.418], [6.884, 7.916, 22.42], [1.5, 0.991, 20.258], [2.748, 2.673, 22.139], [1.283, 9.411, 17.829], [6.766, 0.92, 20.35], [3.767, 10.37, 16.369], [0.224, 2.663, 21.94], [5.904, 2.672, 19.631], [8.002, 6.167, 22.128], [6.462, 7.917, 20.265], [5.469, 2.679, 21.939], [6.885, 0.921, 22.421], [2.748, 9.672, 22.127], [10.247, 0.27, 16.756], [5.511, 0.922, 23.887], [2.804, 4.733, 18.374], [2.616, 8.073, 18.918], [8.322, 7.914, 23.948], [9.462, 8.63, 16.774], [7.997, 2.673, 22.134], [3.072, 7.925, 23.946], [6.952, 8.395, 15.542], [4.219, 2.672, 23.525], [1.16, 7.798, 20.288], [1.632, 0.921, 22.421], [7.498, 9.791, 18.362], [3.071, 0.919, 23.946], [1.189, 6.274, 18.12], [0.22, 9.672, 21.935], [5.512, 7.921, 23.892], [1.107, 7.844, 16.285], [8.043, 4.789, 18.078], [3.071, 4.424, 23.956], [4.22, 6.171, 23.524], [5.573, 6.073, 19.813], [5.471, 9.667, 21.932], [6.516, 6.133, 18.02], [2.259, 1.649, 13.858], [7.034, 3.064, 17.988], [0.227, 6.166, 21.942], [1.993, 2.86, 18.384], [0.262, 0.916, 23.894], [7.994, 9.668, 22.138], [3.151, 4.415, 16.497], [1.493, 1.232, 16.279], [0.062, 6.556, 15.124], [10.459, 3.94, 15.887], [3.015, 7.516, 17.024], [8.731, 0.477, 15.535], [6.377, 1.14, 16.27], [9.612, 4.227, 19.227], [4.6, 8.434, 15.88], [9.639, 9.618, 19.791], [8.867, 9.054, 14.593], [2.775, 0.775, 18.305], [4.322, 9.972, 13.865], [6.696, 4.255, 12.327], [1.726, 6.918, 12.717], [6.12, 9.83, 11.86], [2.543, 8.28, 14.795], [1.829, 3.314, 15.354]]}, "structure_after_r2SCAN": {"cell_angstrom": [10.5, 10.5, 29.0], "elements": "Si O Si O O Si Si O Si O O O O Si O Si O O O O Si O Si O O Si Si Si O O O O Si O O Si O O O Si O O O Si O Si O O O O O O O Si Si O O O O O O O Si Si Si O Si O O Si O O Hf Hf Hf Hf Hf O O O Hf Hf O Hf Hf O O O O O O Hf O O O O O O Hf Hf O Hf O O O O O O Hf O O O Hf O Hf O Hf Hf O O O O O Hf O Hf O O O O O Hf Hf O Hf Hf O O O O O O O O O O O O O O Ba O Yb Ba Yb Yb O Ba Ba O O Yb", "tags": "111100101001000000000101111000010101001010100010101100110001111111110011222122222111221121121212111112121112121222121121221212121221122121112122111111111111111111", "positions_angstrom": [[7.424, 4.859, 8.849], [2.074, 2.269, 11.368], [1.232, 1.522, 12.529], [0.898, -0.064, 12.306], [0.617, 8.298, 5.536], [5.634, 7.336, 8.216], [9.586, 5.018, 15.039], [6.863, 6.361, 8.666], [0.984, 9.859, 9.208], [8.092, 10.269, 7.612], [0.619, 5.64, 5.672], [5.094, 7.944, 9.593], [3.835, 1.949, 5.046], [0.667, 4.243, 6.502], [4.625, 6.351, 7.39], [8.202, 0.136, 6.018], [4.425, 3.103, 7.287], [7.179, 9.641, 5.206], [0.771, 4.534, 8.1], [8.822, 2.155, 8.246], [4.677, 1.736, 8.125], [6.83, 3.998, 10.012], [8.435, 2.931, 6.879], [3.109, 6.414, 9.976], [3.665, 6.293, 19.152], [4.418, 7.06, 10.783], [2.955, 1.298, 10.429], [1.352, 7.004, 6.132], [7.817, 1.752, 5.895], [5.42, 7.312, 5.044], [9.778, 3.491, 6.18], [1.919, 8.629, 9.688], [3.579, 0.453, 5.688], [6.795, 1.589, 12.667], [2.006, 3.444, 6.069], [4.587, 9.672, 12.192], [9.753, 10.49, 5.537], [1.272, 7.04, 7.765], [10.101, 8.155, 12.502], [5.799, 8.831, 5.61], [3.735, 0.273, 11.378], [2.869, 7.014, 5.583], [1.835, 0.676, 9.466], [7.788, 0.97, 8.661], [6.238, 1.427, 8.449], [0.658, 9.84, 6.034], [9.217, 4.605, 13.426], [2.009, 0.063, 5.479], [10.431, 4.133, 10.96], [0.725, 9.852, 7.643], [7.824, 0.641, 10.24], [8.671, 10.164, 12.405], [3.978, 0.544, 7.267], [3.627, 3.347, 5.891], [10.072, 9.568, 11.766], [10.158, 9.726, 10.146], [5.976, 8.555, 7.203], [4.214, 4.76, 5.292], [7.401, 4.099, 7.402], [3.897, 8.241, 11.814], [8.992, 5.21, 9.074], [4.007, 2.08, 9.548], [-0.061, 3.859, 12.574], [10.464, 4.939, 9.515], [7.304, 0.397, 11.77], [5.052, 5.961, 11.696], [1.813, 7.082, 9.271], [1.292, 4.218, 13.375], [4.566, 9.791, 5.128], [4.319, 6.324, 5.788], [10.291, 2.236, 12.726], [0.621, 6.33, 10.067], [6.896, 4.252, 22.075], [9.484, 2.499, 23.173], [4.233, 9.502, 23.166], [0.479, 2.467, 19.346], [9.486, 9.499, 23.171], [8.337, 0.753, 23.599], [5.487, 6.0, 21.59], [2.765, 6.001, 21.786], [1.65, 4.252, 22.077], [0.051, 5.858, 19.46], [3.701, 9.444, 19.193], [2.398, 10.198, 14.697], [9.483, 5.998, 23.172], [5.527, 4.255, 23.55], [8.894, 6.576, 18.58], [0.514, 9.353, 14.962], [0.277, 7.754, 23.539], [1.491, 4.341, 19.91], [4.514, 3.953, 18.971], [1.65, 7.752, 22.069], [5.463, 8.368, 17.529], [8.335, 4.252, 23.601], [8.263, 5.327, 15.932], [0.276, 4.248, 23.547], [6.895, 4.346, 19.894], [4.884, 1.079, 18.288], [5.748, 9.604, 19.225], [7.469, 7.776, 17.207], [9.956, 1.173, 18.18], [6.899, 7.747, 22.071], [1.555, 0.869, 19.922], [2.763, 2.504, 21.789], [1.265, 9.168, 17.592], [6.776, 0.758, 20.013], [3.684, 10.147, 16.188], [0.238, 2.494, 21.591], [5.904, 2.483, 19.284], [8.017, 5.998, 21.779], [6.482, 7.74, 19.935], [5.484, 2.51, 21.59], [6.9, 0.752, 22.071], [2.762, 9.503, 21.778], [10.179, -0.001, 16.556], [5.526, 0.754, 23.538], [2.814, 4.591, 18.104], [2.642, 7.918, 18.637], [8.337, 7.745, 23.599], [9.433, 8.405, 16.569], [8.012, 2.504, 21.784], [3.086, 7.756, 23.596], [6.946, 8.167, 15.284], [4.233, 2.504, 23.176], [1.176, 7.604, 19.978], [1.647, 0.752, 22.072], [7.482, 9.606, 18.041], [3.086, 0.75, 23.597], [1.17, 6.101, 17.807], [0.235, 9.503, 21.586], [5.527, 7.752, 23.542], [1.103, 7.629, 16.08], [8.02, 4.596, 17.852], [3.086, 4.255, 23.606], [4.235, 6.002, 23.175], [5.556, 5.9, 19.502], [5.486, 9.498, 21.583], [6.493, 5.94, 17.737], [2.23, 1.543, 13.8], [7.038, 2.879, 17.662], [0.242, 5.997, 21.592], [1.92, 2.732, 17.953], [0.277, 0.747, 23.545], [8.009, 9.499, 21.789], [3.103, 4.33, 16.208], [1.416, 0.966, 16.107], [-0.014, 6.391, 14.91], [10.3, 3.797, 15.791], [3.024, 7.313, 16.772], [8.717, 0.206, 15.299], [6.388, 0.96, 15.847], [9.612, 4.047, 18.973], [4.58, 8.255, 15.625], [9.587, 9.381, 19.495], [8.887, 8.768, 14.383], [2.78, 0.602, 18.022], [4.352, 9.884, 13.78], [6.579, 4.112, 12.334], [1.74, 6.653, 12.618], [6.158, 9.701, 11.789], [2.536, 8.11, 14.576], [1.682, 3.081, 15.376]]}, "run_times": ["melt and quench of 2 cells with the learned potential PET-MAD, 64 runs (162 atoms): 2,030 to 5,521 s each on 4 vCPUs (AMD EPYC, Intel Xeon).", "r²SCAN relaxation in VASP, 128 runs (162 atoms): 865 to 6,816 s each on 16 vCPUs (AMD EPYC, Intel Xeon).", "HSE06 single point in VASP, 4 runs (162 atoms): 1,138 to 2,024 s each on 16 vCPUs (AMD EPYC, Intel Xeon)."]}